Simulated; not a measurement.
{"material": "amorphous N₃₈H₃₀B₁₇Si₁₅ at 1.950 g/cm³", "nominal_atomic_percent": {"B": 17.0, "H": 30.0, "N": 38.0, "Si": 15.0}, "how_its_cells_were_made": "Learned potentials (NEPs) cooled 6 melts of about 127 atoms (starting temperature 3800 to 4000 K) at 8.2 to 35 K/ps, at the stated density. Of several coolings of each, the amorphous one of lowest energy was annealed by the learned potential PET-MAD. The amorphous ones were 6 from the NEP fitted to PBEsol. VASP, in r²SCAN+rVV10 without spin, then relaxed each glass's atoms at 0 K. Springs hindered gas molecules from forming while it was hot. The density is an input. So fast a quench leaves far more dangling bonds than a real film has, and the composition may really crystallise or unmix.", "cell": "Number 3 of 6. One cell's values scatter about the glass's.", "atoms_in_the_cell": {"B": 22, "H": 38, "N": 48, "Si": 19}, "structure": {"method": "A learned potential's quench, last relaxed in r²SCAN+rVV10 by our DFT code.", "cubic_cell_side_angstrom": 10.807, "positions_angstrom": {"B": [[1.95, 5.49, 7.28], [0.6, 1.35, 6.69], [3.7, 9.95, 2.89], [3.39, 9.77, 7.82], [8.42, 6.65, 9.54], [0.09, 3.83, 7.02], [9.65, 1.61, 9.66], [5.97, 7.63, 5.76], [4.27, 4.79, 6.53], [7.85, 2.57, 4.06], [6.34, 0.83, 5.08], [5.28, 10.76, 9.78], [10.37, 8.21, 9.98], [5.26, 0.79, 7.34], [1.42, 4.18, 2.86], [9.54, 6.23, 4.18], [9.95, 8.7, 3.48], [8.25, 8.6, 0.28], [7.83, 0.23, 3.12], [9.46, 1.83, 2.2], [3.72, 7.25, 7.0], [10.59, 6.12, 8.39]], "H": [[7.56, 9.23, 1.02], [5.68, 2.34, 2.2], [9.98, 5.14, 4.43], [7.18, 10.04, 3.02], [0.42, 4.67, 2.43], [10.0, 10.75, 7.23], [8.5, 8.97, 8.11], [3.57, 6.02, 2.73], [9.19, 3.78, 2.99], [0.35, 3.31, 4.3], [2.64, 0.97, 6.25], [7.65, 4.51, 4.83], [6.46, 8.02, 4.73], [1.41, 10.45, 2.28], [6.02, 9.48, 8.36], [8.32, 10.77, 9.59], [8.39, 6.46, 4.47], [9.54, 7.52, 6.53], [4.6, 10.05, 6.11], [2.87, 9.05, 0.37], [9.45, 4.76, 0.92], [1.11, 4.54, 9.64], [10.64, 9.41, 4.23], [2.89, 0.78, 8.67], [2.11, 6.5, 0.12], [3.42, 3.88, 2.51], [9.5, 2.28, 6.9], [4.47, 3.23, 5.13], [8.08, 9.35, 5.82], [3.09, 1.11, 3.47], [6.86, 6.81, 2.54], [2.81, 9.74, 4.76], [7.47, 3.12, 0.28], [8.79, 8.84, 3.8], [9.49, 5.33, 6.81], [5.92, 10.52, 4.96], [0.47, 6.96, 3.4], [2.33, 6.89, 4.72]], "N": [[2.6, 4.3, 2.06], [3.78, 3.83, 5.57], [10.52, 2.32, 1.31], [4.25, 6.72, 3.04], [4.69, 0.07, 0.29], [5.89, 1.61, 6.24], [5.33, 5.46, 0.8], [6.68, 3.07, 10.45], [5.26, 8.07, 0.79], [9.64, 8.88, 0.23], [5.26, 6.62, 9.1], [9.94, 4.87, 7.62], [2.78, 6.77, 10.21], [9.53, 3.13, 9.7], [7.64, 7.62, 10.23], [3.34, 5.82, 7.08], [0.21, 0.06, 7.26], [8.8, 2.84, 3.02], [7.77, 5.53, 8.86], [1.05, 4.28, 10.61], [6.85, 7.28, 6.88], [1.41, 4.26, 6.77], [5.73, 9.47, 9.33], [7.38, 3.55, 5.01], [7.61, 2.95, 7.83], [0.8, 10.54, 1.48], [3.86, 4.07, 10.22], [9.0, 0.45, 2.28], [3.29, 9.22, 4.02], [1.9, 1.66, 6.17], [3.09, 8.32, 7.77], [1.33, 3.49, 4.1], [3.57, 0.55, 2.76], [10.31, 7.21, 3.61], [2.44, 1.92, 0.56], [8.39, 0.97, 9.49], [9.86, 6.88, 9.4], [0.74, 8.79, 9.35], [7.32, 1.22, 4.09], [0.14, 0.89, 9.86], [4.57, 7.54, 5.84], [10.47, 2.51, 6.73], [4.89, 2.66, 1.64], [5.58, 1.05, 8.75], [1.12, 6.38, 8.06], [2.58, 10.62, 8.66], [5.65, 4.67, 6.98], [4.4, 10.47, 7.01]], "Si": [[6.36, 5.97, 7.95], [5.3, 3.78, 0.4], [0.86, 1.19, 0.62], [3.91, 1.29, 1.24], [3.6, 7.56, 4.37], [10.06, 9.79, 1.81], [5.95, 7.93, 10.05], [8.63, 4.08, 8.6], [4.21, 5.81, 10.23], [6.58, 3.22, 6.49], [0.86, 10.47, 8.84], [1.98, 7.64, 8.92], [8.29, 8.28, 6.81], [2.5, 3.66, 0.42], [10.31, 3.72, 0.33], [4.15, 9.34, 1.05], [2.18, 3.26, 5.58], [5.53, 6.75, 1.89], [7.0, 1.97, 9.16]]}}, "density": {"method": "It's an input.", "g_per_cm3": 1.95}, "pressure": {"method": "The static pressure at that density, in r²SCAN+rVV10 by our DFT code.", "known_error": "It was within 1.5 GPa of VASP's in 19 films. It depends on the quench, and isn't a prediction of a deposited film's stress.", "gpa": -1.3}, "thermal_conductivity": {"method": "Calculated by the harmonic theory of Allen and Feldman, in r²SCAN+rVV10 without spin, by our plane-wave PAW DFT code. That relaxed the cell's atoms again at its volume, to 0.003 eV/Å, and found its force constants by perturbation theory, at 500 eV and the k-point (¼, ¼, ¼). They were interpolated to 4×4×4 wavevectors, with the long-ranged forces of the Born charges. A mode's diffusivity sums its couplings to the others by the heat flux, and we gave that sum's delta function a Gaussian's standard deviation of 1.9 meV, which is four spacings of the lower half of the modes. The modes have Bose–Einstein statistics, and the structure is frozen at every temperature. Anharmonicity, the long free paths of sound waves, any electrons' heat and a film's interfaces are left out.", "known_error": "It failed its check, and can read far too low. For 17 films of silicon nitride, silicon and carbon at room temperature, it gave a median 0.7 of the measured value, and 0.4 to 1.0 for eight in ten. It told them apart no better than one constant does. Hydrogenated silicon came out at a third of the measured value, and a bulk diamond-like carbon at under a tenth. Three carbon films read 0.8 to 1.5 at room temperature, and 0.4 to 0.9 at 100 K.", "at_300_k_w_per_m_k": 0.801, "along_x_y_and_z_at_300_k_w_per_m_k": [0.839, 0.865, 0.698], "by_temperature_w_per_m_k": {"100 K": 0.326, "150 K": 0.492, "200 K": 0.622, "250 K": 0.722, "300 K": 0.801, "400 K": 0.912, "500 K": 0.983, "600 K": 1.03}}, "dielectric_response": {"method": "Perturbation theory in r²SCAN+rVV10 by our DFT code, on a shifted 2×2×2 mesh, with the ions' part from the harmonic modes at Γ. One soft mode can dominate that part in a cell.", "known_error": "These weren't checked against measurements, and defect levels in a quenched cell's gap can inflate them. In 16 cells the electronic constant was a median 7% above that of a method in VASP, and the static one 11%.", "electronic_dielectric_constant": 3.26, "static_dielectric_constant": 5.33, "mean_born_charges_e": {"B": 1.69, "H": 0.03, "N": -1.97, "Si": 2.95}}, "run_times": ["r²SCAN+rVV10 relaxation, perturbation theory with a field and Allen–Feldman sums in our DFT code (127 atoms): 797 s on 16 vCPUs (AMD EPYC)."]}